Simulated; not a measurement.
{"material": "amorphous SiO₂/largely crystalline HfO₂ with an oxide layer of 75% Ba and 25% Pb", "family": "dipole layers between amorphous silica and largely crystalline hafnia", "design": {"dopant": "Pb", "codopant": "Ba", "share": 75}, "added_cations_1e14_per_cm2": {"Ba": 5.44, "Pb": 1.81}, "method": "Learned potentials made this structure. NEP89 quenched the two films, and PET-MAD relaxed them, and then, with every mass set to 25 u, melted the middle of the stack at 5000 K, held it at 3200 K for 4.5 ps, cooled it to 1400 K in 9 ps and then to 100 K, and relaxed it. r²SCAN at 500 eV (PAW, Γ point, dipole correction) then relaxed it for up to 12 steps, towards 0.12 eV/Å. Atoms tagged 0 stayed where the potentials put them, and those tagged 2 moved as one body. The undoped stacks' and crystalline oxides' values were calculated beforehand in the DFT code, with the same PAW files. A threshold shift is the vacuum step of a blank, which is the same stack with a layer of HfO₂, less this stack's.", "check_against_measurements": "This method missed its check: for six elements, differences between mean shifts were 0.32 V off, where 0.25 was allowed and predicting no change gives 0.44. That supports a large change's direction, and not its size. The other quantities are unchecked. No measured shift was compared for Ba. No measured shift was compared for Pb.", "limits": "There is no silicon channel, gate metal or fixed charge, and the layer was put at the interface by hand. The potentials have no explicit long-range electrostatics. PET-MAD's energies favour large dipoles more than r²SCAN's do, so it probably exaggerates differences between layers. The slab's free faces can set its gap. The melt's height is fixed by an assumed volume for each oxide, which the added thickness mostly repeats.", "note": "This is one small glass. Its step scatters from glass to glass by 0.6 to 1.2 V, depending on the layer, so only the mean of many is a prediction. A state's shares are as the DFT code divides it among the atoms, and another division would give other shares.", "zero_of_the_shifts": "The blank only adds HfO₂ to HfO₂, which should shift nothing, yet its vacuum step lies 0.26 ± 0.05 V from that of the stack with no layer, for an unknown cause. So the zero of these shifts is unsure by about that much, and those from the blank were mostly more negative than the measured ones.", "threshold_shift_of_all_cells_V": {"mean": -1.368, "standard_error": 0.085, "cells": 128, "mean_from_the_stack_with_no_layer": -1.103}, "r2SCAN": {"vacuum_step_hafnia_less_silica_eV": -0.014, "slab_gap_eV": 3.429, "highest_filled_state_shares": {"O": 0.94, "Si": 0.0, "Hf": 0.06, "Pb": 0.0, "Ba": 0.0}, "lowest_empty_state_shares": {"O": 0.66, "Si": 0.21, "Hf": 0.01, "Pb": 0.06, "Ba": 0.06}, "threshold_shift_V": -1.076, "largest_force_left_eV_per_angstrom": 1.582, "dopants": {"Ba": {"effective_coordination_number": 5.27, "oxygen_bond_angstrom": 2.682, "share_of_its_oxygens_on_Si": 0.61, "share_of_its_oxygens_on_Hf": 0.54}, "Pb": {"effective_coordination_number": 3.23, "oxygen_bond_angstrom": 2.339, "share_of_its_oxygens_on_Si": 0.43, "share_of_its_oxygens_on_Hf": 0.86}}, "Si_O_Si_bridges": 43, "oxygens_on_one_Si": 12, "O_O_bonds": 0}, "structure_from_the_learned_potentials": {"cell_angstrom": [10.5, 10.5, 30.0], "elements": "O O O Si O O Si Si O O O O O O Si O O Si Si O O O Si O O Si Si Si Si O O O Si Si O O O O O O O O O Si O Si O O O O O O Si Si Si O Si O Si O Si O O Si O Si Si O O O O O O O Hf Hf O O O Hf O O O Hf O Hf Hf O O O O Hf O Hf O O Hf O Hf O Hf O O Hf O Hf O O O O O O Hf O O O O Hf Hf Hf O O O O O Hf O Hf O O O Hf Hf Hf O O Hf O Hf O O O O O Pb O O Ba Ba O Ba Pb O O Ba Ba O O Ba O", "tags": "0101010001001100011110011111000000101000011100110011001110000000111100112121111221111222211111112111122221221222211122112221111212112112212211211111111111111111", "positions_angstrom": [[1.491, 1.993, 8.953], [2.331, 3.99, 10.615], [9.067, 2.102, 5.448], [3.16, 0.089, 12.156], [9.126, 8.83, 7.605], [4.004, 6.597, 12.546], [10.117, 4.784, 8.329], [3.852, 3.66, 6.616], [1.049, 8.034, 7.672], [5.371, 8.445, 10.11], [8.272, 7.332, 5.605], [5.706, 0.946, 8.174], [7.648, 2.286, 9.624], [0.346, 10.158, 9.129], [5.2, 6.271, 7.231], [8.322, 10.027, 5.41], [3.523, 3.583, 8.177], [0.82, 0.901, 10.038], [10.019, 5.468, 16.64], [9.005, 4.148, 16.391], [10.452, 9.44, 11.94], [2.605, 4.09, 5.704], [10.39, 8.672, 8.608], [2.033, 0.626, 11.09], [9.379, 6.999, 12.529], [8.887, 2.945, 10.478], [5.893, 9.637, 11.115], [9.127, 7.068, 14.211], [1.323, 4.971, 6.079], [8.034, 4.657, 5.801], [4.728, 7.453, 6.225], [4.507, 6.543, 8.678], [7.152, 0.854, 8.926], [3.943, 8.838, 6.521], [2.859, 7.787, 10.341], [4.949, 4.838, 6.527], [9.752, 4.315, 9.867], [9.481, 3.463, 7.625], [6.614, 1.457, 5.729], [8.233, 0.871, 7.707], [0.058, 4.29, 5.339], [7.057, 10.347, 10.171], [3.172, 0.955, 13.498], [4.047, 7.955, 9.316], [1.112, 4.947, 7.707], [1.286, 8.006, 6.059], [10.062, 1.757, 10.68], [1.708, 1.407, 15.816], [4.82, 10.1, 6.094], [6.773, 6.34, 7.492], [8.278, 3.376, 11.89], [10.163, 7.73, 9.951], [9.26, 3.594, 6.008], [5.319, 1.043, 6.584], [2.394, 3.284, 9.264], [2.996, 9.052, 12.614], [2.935, 1.913, 14.842], [9.29, 6.03, 7.69], [9.034, 8.709, 5.981], [0.013, 8.662, 5.331], [8.076, 6.075, 6.608], [2.578, 8.879, 5.671], [1.52, 6.485, 5.582], [8.101, 0.973, 6.084], [4.649, 0.184, 11.405], [2.876, 7.546, 11.973], [10.452, 7.913, 11.611], [1.308, 7.074, 12.115], [3.565, 8.89, 8.1], [4.25, 2.17, 6.188], [4.296, 1.857, 15.768], [6.545, 8.951, 12.382], [6.875, 5.494, 23.962], [2.106, 4.161, 20.671], [4.163, 5.731, 24.062], [4.311, 8.566, 20.359], [3.043, 4.764, 18.434], [6.258, 8.754, 19.67], [0.527, 2.153, 18.329], [4.279, 1.828, 24.102], [8.187, 0.379, 24.104], [7.363, 9.014, 17.395], [7.699, 4.143, 21.063], [9.807, 8.916, 20.691], [3.564, 9.51, 18.861], [6.944, 7.421, 23.276], [1.38, 3.687, 22.493], [5.241, 7.444, 24.495], [10.46, 3.611, 24.082], [6.189, 0.512, 20.656], [9.11, 10.264, 19.261], [10.336, 2.449, 16.086], [6.298, 3.696, 17.263], [7.054, 0.018, 18.96], [8.515, 1.321, 21.715], [8.68, 6.56, 16.773], [9.537, 9.201, 23.897], [7.637, 5.404, 18.903], [9.228, 5.711, 20.343], [5.029, 6.701, 19.379], [9.808, 1.66, 20.037], [8.003, 8.179, 24.669], [8.29, 6.304, 22.131], [9.153, 5.231, 23.656], [5.67, 2.078, 22.669], [1.142, 4.086, 18.716], [2.693, 2.237, 23.02], [4.873, 5.518, 22.247], [8.705, 7.614, 19.518], [2.308, 5.143, 23.499], [2.957, 0.12, 24.261], [8.462, 9.134, 22.187], [6.365, 3.999, 22.514], [6.562, 1.088, 14.175], [3.335, 9.695, 21.904], [3.021, 7.049, 21.071], [10.236, 6.891, 24.142], [4.152, 9.058, 23.732], [6.548, 1.997, 16.001], [6.882, 7.299, 18.424], [4.61, 3.778, 24.576], [5.471, 0.138, 24.222], [7.998, 3.418, 23.56], [10.304, 2.53, 14.19], [5.871, 0.849, 17.551], [6.841, 3.612, 19.28], [5.19, 3.77, 20.36], [9.364, 1.923, 23.439], [0.89, 4.325, 16.55], [0.185, 0.473, 24.049], [0.65, 10.456, 20.685], [3.836, 5.331, 20.243], [6.807, 0.238, 22.596], [7.235, 5.191, 16.037], [5.937, 6.582, 16.638], [2.856, 7.471, 23.958], [1.666, 0.341, 22.528], [7.985, 2.0, 19.084], [1.272, 6.948, 22.75], [5.777, 8.892, 22.329], [0.381, 2.021, 21.912], [10.486, 5.192, 22.126], [0.814, 8.917, 22.865], [0.282, 7.212, 20.865], [3.596, 1.08, 18.142], [2.779, 3.413, 14.277], [8.98, 8.604, 14.664], [6.24, 8.907, 15.082], [0.876, 4.363, 12.838], [8.544, 1.416, 16.169], [3.742, 4.919, 16.061], [6.016, 2.73, 12.824], [0.022, 5.772, 18.258], [10.011, 3.816, 19.948], [6.554, 6.365, 11.89], [9.861, 8.936, 17.056], [6.396, 3.8, 14.749], [10.338, 6.215, 15.04], [9.062, 0.533, 13.241], [7.674, 6.282, 14.271]]}, "structure_after_r2SCAN": {"cell_angstrom": [10.5, 10.5, 30.0], "elements": "O O O Si O O Si Si O O O O O O Si O O Si Si O O O Si O O Si Si Si Si O O O Si Si O O O O O O O O O Si O Si O O O O O O Si Si Si O Si O Si O Si O O Si O Si Si O O O O O O O Hf Hf O O O Hf O O O Hf O Hf Hf O O O O Hf O Hf O O Hf O Hf O Hf O O Hf O Hf O O O O O O Hf O O O O Hf Hf Hf O O O O O Hf O Hf O O O Hf Hf Hf O O Hf O Hf O O O O O Pb O O Ba Ba O Ba Pb O O Ba Ba O O Ba O", "tags": "0101010001001100011110011111000000101000011100110011001110000000111100112121111221111222211111112111122221221222211122112221111212112112212211211111111111111111", "positions_angstrom": [[1.491, 1.993, 8.953], [2.253, 4.172, 10.481], [9.067, 2.102, 5.448], [3.312, 0.408, 12.026], [9.126, 8.83, 7.605], [3.865, 6.879, 12.859], [10.117, 4.784, 8.329], [3.852, 3.66, 6.616], [1.049, 8.034, 7.672], [5.375, 8.547, 10.076], [8.272, 7.332, 5.605], [5.706, 0.946, 8.174], [7.583, 2.327, 9.59], [0.409, 10.203, 8.913], [5.2, 6.271, 7.231], [8.322, 10.027, 5.41], [3.523, 3.583, 8.177], [0.736, 0.774, 10.129], [10.16, 6.101, 16.107], [9.073, 4.805, 15.99], [10.634, 10.075, 11.35], [2.605, 4.09, 5.704], [10.39, 8.672, 8.608], [2.181, 0.838, 10.973], [9.291, 7.792, 12.401], [8.855, 2.998, 10.399], [5.904, 9.772, 11.046], [9.123, 7.712, 14.134], [1.323, 4.971, 6.079], [8.034, 4.657, 5.801], [4.728, 7.453, 6.225], [4.507, 6.543, 8.678], [7.152, 0.854, 8.926], [3.943, 8.838, 6.521], [2.946, 7.79, 10.425], [4.949, 4.838, 6.527], [9.704, 4.392, 9.855], [9.481, 3.463, 7.625], [6.614, 1.457, 5.729], [8.233, 0.871, 7.707], [0.058, 4.29, 5.339], [7.166, 10.323, 10.135], [3.327, 1.308, 13.344], [4.062, 7.965, 9.321], [1.112, 4.947, 7.707], [1.286, 8.006, 6.059], [10.009, 1.838, 10.579], [1.844, 1.972, 15.588], [4.82, 10.1, 6.094], [6.773, 6.34, 7.492], [8.233, 3.476, 11.793], [10.184, 7.846, 9.972], [9.26, 3.594, 6.008], [5.319, 1.043, 6.584], [2.366, 3.267, 9.253], [3.196, 9.386, 12.56], [2.958, 2.481, 14.473], [9.29, 6.03, 7.69], [9.034, 8.709, 5.981], [0.013, 8.662, 5.331], [8.076, 6.075, 6.608], [2.578, 8.879, 5.671], [1.52, 6.485, 5.582], [8.101, 0.973, 6.084], [4.772, 0.448, 11.231], [2.889, 7.852, 12.081], [10.484, 8.449, 11.51], [1.266, 7.678, 12.214], [3.565, 8.89, 8.1], [4.25, 2.17, 6.188], [4.336, 2.713, 15.329], [6.45, 9.143, 12.378], [6.79, 6.384, 23.468], [2.029, 5.014, 20.18], [4.078, 6.622, 23.568], [4.088, 9.396, 19.849], [3.053, 5.556, 17.94], [6.012, 9.659, 19.148], [0.569, 2.891, 17.925], [4.194, 2.719, 23.608], [8.102, 1.27, 23.61], [7.339, 9.705, 16.984], [7.635, 5.1, 20.523], [9.722, 9.767, 20.229], [3.296, 10.265, 18.322], [6.859, 8.312, 22.782], [1.296, 4.578, 21.999], [5.156, 8.334, 24.001], [10.376, 4.502, 23.587], [6.178, 1.439, 20.156], [9.029, 11.067, 18.801], [10.338, 3.064, 15.785], [6.19, 4.36, 16.845], [6.986, 0.82, 18.471], [8.444, 2.229, 21.224], [8.859, 7.274, 16.089], [9.452, 10.092, 23.403], [7.584, 6.14, 18.141], [9.154, 6.527, 19.873], [4.925, 7.526, 18.954], [9.731, 2.502, 19.567], [7.918, 9.07, 24.175], [8.205, 7.195, 21.637], [9.068, 6.121, 23.162], [5.585, 2.968, 22.175], [1.174, 4.874, 18.242], [2.608, 3.128, 22.526], [4.788, 6.409, 21.753], [8.549, 8.383, 19.082], [2.224, 6.034, 23.005], [2.873, 1.011, 23.767], [8.377, 10.025, 21.693], [6.28, 4.89, 22.02], [6.54, 1.636, 13.851], [3.23, 10.565, 21.39], [2.876, 7.863, 20.598], [10.151, 7.781, 23.648], [4.067, 9.948, 23.237], [6.54, 2.699, 15.6], [6.714, 8.116, 18.047], [4.525, 4.669, 24.082], [5.386, 1.029, 23.728], [7.913, 4.309, 23.066], [10.414, 2.921, 13.899], [5.773, 1.476, 17.026], [6.758, 4.403, 18.818], [5.139, 4.615, 19.948], [9.279, 2.814, 22.944], [0.96, 4.914, 16.078], [0.1, 1.364, 23.555], [0.552, 11.31, 20.217], [3.762, 6.141, 19.778], [6.722, 1.129, 22.102], [7.258, 5.88, 15.822], [5.929, 7.325, 16.25], [2.771, 8.362, 23.463], [1.581, 1.232, 22.034], [7.933, 2.83, 18.568], [1.188, 7.839, 22.256], [5.692, 9.783, 21.834], [0.31, 2.908, 21.411], [10.385, 6.058, 21.608], [0.73, 9.808, 22.371], [0.193, 8.072, 20.347], [3.369, 1.866, 17.61], [2.68, 3.862, 13.726], [9.164, 9.294, 14.449], [5.92, 9.644, 14.876], [0.729, 4.843, 12.514], [8.53, 2.096, 15.821], [3.746, 5.496, 15.42], [5.969, 3.211, 12.494], [0.137, 6.575, 17.667], [9.95, 4.66, 19.395], [6.54, 6.605, 11.909], [9.925, 9.539, 16.819], [6.48, 4.487, 14.349], [10.496, 6.764, 14.553], [9.032, 0.998, 13.111], [7.686, 6.899, 14.023]]}, "run_times": ["melt and quench of 2 cells with the learned potential PET-MAD, 64 runs (160 atoms): 2,989 to 5,808 s each on 4 vCPUs (AMD EPYC, Intel Xeon).", "r²SCAN relaxation, 128 runs (160 atoms): 133 to 1,210 s each on 16 vCPUs (AMD EPYC, Intel Xeon).", "HSE06 single point, 4 runs (160 atoms): 426 to 1,100 s each on 16 vCPUs (AMD EPYC, Intel Xeon)."]}